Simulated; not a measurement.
{"formula": "WO3", "space_group": "P2_1/c", "property": "point defect", "of": {"defect": "H on O's site", "site": ["O", "4e", 0.0395, 0.5372, 0.2827]}, "method": {"name": "DD-RSH-CAM supercell at one k-point, with the atoms relaxed from where r²SCAN left them after a search in PBEsol, and corrected for its size, with r²SCAN's changes of energy in a larger supercell of 160 atoms", "program": "VASP 6.6.1, with our DFT code for the band gap and the permittivities, and pydefect 0.10.1 for the correction", "known_error": "This sort of defect wasn't checked systematically, but donors' levels deeper than 0.1 eV were 0.4 eV from measured ones on average, and anion vacancies' 0.2 eV; those tests had no larger supercell and no relaxation in the hybrid. This method failed a later check on impurities of many sorts, though it would have passed without the cases in Ge. It missed 6 of 24 measured levels, and we allowed at most a fifth. With each missed one put at a band edge, it was off by 19% of the gap on average, and a guess of mid-gap by 28%. That leaves out 82 more, which it hadn't settled or hadn't been run for. Of the 17 in hosts other than Ge it missed 3, and was off by 14%, against that guess's 25%."}, "notes": ["Only the nearest neighbours are listed, so longer bonds may be left out. An element's sites are numbered in the order in which the structure lists them.", "The remaining notes are on the crystal's structure and ground state.", "The gap in r²SCAN is typically 20 to 30% too narrow, by our tests."], "caution": "Some of these results are doubtful; see the notes after them.", "structure": {"cell": {"a": 5.285, "b": 5.193, "c": 7.742, "beta": 91.37}, "sites": [["W", "4e", 0.2458, 0.2351, 0.2139], ["O", "4e", 0.0395, 0.5372, 0.2827], ["O", "4e", 0.2482, 0.1849, 0.4941], ["O", "4e", 0.4687, 0.5315, 0.7173]], "relaxed_in": "r²SCAN", "starting_structure": "a calculated one from the Materials Project"}, "values": {"host_band_gap_eV": 3.99, "stable_charges": [1, 0], "further_charges_may_be_stable": true, "transition_levels": [{"charges": "+1/0", "above_valence_band_eV": null, "below_conduction_band_eV": null}]}, "ground_state": {"method": "r²SCAN", "program": "our DFT code", "energy_above_hull_meV_per_atom": 0, "magnetic_order": "none"}, "notes_on_the_results": {"notes": ["Charges from +1 to −1 were calculated, in a supercell of 64 atoms whose images lie 10.4 Å apart. There, at one mean-value k-point, away from Γ, VASP relaxed 31 defect structures with PBEsol, and then, with r²SCAN, the best at each charge that the defect held. A relaxation stops, often at its first step in the second functional, once it is predicted to gain under 4 meV more in the first or 8 meV in the second, and that gain is counted. One that runs out of steps may have up to 50 meV left. The size correction (after Kumagai and Oba) uses a static permittivity of 10 to 60 by axis. Each of three sites of O had its own search through the charges. The numbers here are for the site O1, on which the defect costs least in r²SCAN, to within 0.05 eV, at a charge of +1.", "VASP then relaxed the perfect cell and two of the defect's structures in DD-RSH-CAM, on the same lattice. The perfect cell's atoms moved by up to 0.13 Å, which gained 0.68 eV, and the defect's structures were given the same moves beforehand. The valence-band top is the perfect cell's highest level, moved by r²SCAN's step from its k-point to the true top. The gap of 3.99 eV is DD-RSH-CAM's by our DFT code on r²SCAN's structure, plus the 0.05 eV by which relaxing widened it at the cell's k-point. These values leave out spin–orbit coupling, which narrows the ground state's gap by 0.02 eV. DD-RSH-CAM's share of exact exchange falls from 100% at short range to 19% at long range, which is the inverse of the crystal's electronic permittivity, and is half way between at 0.4 Å. Where a band edge is made of d levels whose shell isn't full, DD-RSH-CAM's gap can be far too wide: by 1 to 3 eV in the monoxides from MnO to NiO (Liu et al., 2020, J. Phys.: Condens. Matter 32, 015502). In our tests it is 0.7 eV too wide in TiO₂, whose shell is empty, and in LiCoO₂, whose cobalt has no moment, it is 6.5 eV where HSE06 gives 4.2.", "A carrier that is widely spread in r²SCAN isn't shown to be localised in the hybrid. In so small a cell its exchange with itself and the size correction then make its level too deep, so that isn't settled.", "With r²SCAN, VASP also relaxed the states that are stable or nearly so in a larger supercell, of 160 atoms whose images lie 13.9 Å apart, and corrected them likewise. That changed their energies by +0.02 eV at +1. DD-RSH-CAM wasn't run in that cell, and its energies at those charges are given the same changes.", "As the Fermi level rises through the gap, the defect's charge goes from +1 to 0. (+1/0) isn't settled, and came out 3.09 eV above the valence-band top and 0.90 eV below the conduction-band bottom. No negative state was found to be stable in the gap.", "Counting from the valence-band top, the study from r²SCAN's energies, in HSE06's gap of 3.1 eV, has (+1/0) shallow, about 0.016 eV from the conduction-band bottom by a hydrogen-like model.", "At a charge of +1, it has 2 W at 1.90 to 2.00 Å, where O had 2 W at 1.81 to 1.97 Å. At a charge of 0, with one unpaired electron and 77% of the atoms' spin on seven W, it has 2 W at 1.91 to 1.97 Å, where O had 2 W at 1.81 to 1.97 Å.", "The defect's own relaxation in DD-RSH-CAM gained 0.04 eV at +1 and 0.12 eV at 0.", "The following capture's numbers are only for information, and aren't settled, since its level isn't. At a charge of 0 the defect can capture a hole from the valence-band top, which frees 3.09 eV. The atoms then move, by 3.2 amu^½ Å in mass-weighted distance, and give 0.45 eV to phonons, so the emission peaks at 2.64 eV. Of that relaxation, 0.20 eV is the correction for the cell's size, mostly for the ions' polarisation beyond it. The motion and its forces are only those within the cell. By the forces that set off that motion, the phonons' mean energy is 48 meV, and so the Huang–Rhys factor is 9.3. That makes the band 0.35 eV wide at half its height in the cold, and 0.41 eV at 300 K. The two states' parabolas cross 3.9 eV up, which is the classical barrier to capture without light. Any error in DD-RSH-CAM's gap passes into these energies.", "At a charge of −1 the extra electrons spread widely from each of the search's usual starting structures that settled in PBEsol, whose conduction band lies too low. So four distorted starting structures were relaxed again at a k-point where that band lies 0.32 eV higher. None gave a settled structure with those electrons localised in the gap. A DX centre isn't ruled out.", "The levels on the other sites are only for information, and are from r²SCAN's energies in the first supercell, counted from HSE06's valence-band top. On O3 it costs 0.13 eV more in mid-gap, and has (+1/0) not settled. On O2 it costs 0.22 eV more in mid-gap, and has (+1/0) at 2.89 eV. So a lower state on another site may have been missed.", "The functionals r²SCAN, HSE06 and DD-RSH-CAM agree that this defect can turn positive (a donor level), and that it is stable at a charge of +1 and 0. A level counts here however deep it is, and needn't dope the crystal. Further charges may be stable in each. No level has a value in two of them. These results aren't independent: each hybrid starts from r²SCAN's structures and spins and tries no other charge, and r²SCAN takes HSE06's band edges."]}, "run_times": {"this_property": ["Our DFT code, r²SCAN DFPT permittivity and Born charges with their ground state (16 atoms, 72 k-points, further k-points of its own for the field's response): 39 s on 16 vCPUs (Intel Xeon).", "Our DFT code, RPA@r²SCAN dielectric matrix at one q-point with its ground state (16 atoms, 4 k-points, 886 empty bands, 150 eV screening cutoff): 13 s on 16 vCPUs (AMD EPYC).", "Our DFT code, DD-RSH-CAM single point (16 atoms, 48 k-points): 74 s on 16 vCPUs (Intel Xeon).", "Our DFT code, DD-RSH-CAM's screened stand-in single point with band energies (16 atoms, 48 k-points, bands at 4 k-points): 93 s on 16 vCPUs (AMD EPYC).", "Our DFT code, r²SCAN single point (16 atoms, 48 k-points): 5 s on 4 vCPUs (AMD EPYC).", "Our DFT code, HSE06 single point with band energies (16 atoms, 48 k-points, bands at 4 k-points): 72 s on 16 vCPUs (Intel Xeon).", "Our DFT code, r²SCAN single point with band energies (16 atoms, 96 k-points, bands at 4 k-points): 7 s on 4 vCPUs (AMD EPYC).", "Our DFT code, r²SCAN DFPT Γ-point phonons, permittivity and Born charges with their ground state (16 atoms, 72 k-points, further k-points of its own for the field's response): 84 s on 16 vCPUs (Intel Xeon).", "pydefect, finite-size charge corrections, 41 runs: 1 to 3 s each on 4 vCPUs (AMD EPYC), summing to 82 s.", "Its runs, timed or not, include those on the perfect crystal, and the semilocal search for the defect's structures."]}}